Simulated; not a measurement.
{"formula": "HoCrO4", "space_group": "I4_1/a", "property": "Bader charges", "method": {"name": "r²SCAN+U (U = 1 eV on Cr), with Bader's analysis of the density", "program": "our DFT code", "known_error": "In our tests on ten compounds of lanthanides with 4f in the core, our DFT code's charge on the lanthanide was 0.03 to 0.08 e higher than VASP's, and no other element's differed by more."}, "notes": ["A Bader charge is not an oxidation state: in a salt it's usually smaller, and in an alloy it also counts how the atoms share the space.", "Our own script averages the atoms' charges, and gives any maximum of the density on a bond between two like atoms of a non-metal or metalloid to those atoms.", "The remaining notes are on the crystal's structure and ground state.", "A real form can lie above another if it is made at high pressure or temperature. DFT can also misrank two forms, as r²SCAN puts rutile above anatase, and hcp Co above bcc.", "Ho is calculated as trivalent, with its 4f electrons held in the core, so their moment and levels are left out. Its PAW file is pslibrary's, regenerated with an added f projector that was set by agreement with VASP.", "r²SCAN+U can choose the wrong magnetic order, or give one to a crystal that really has none."], "caution": "The crystal's structure or ground state is in some doubt; see the notes after the results.", "values": {"mean_charges_e": {"Ho": 2.28, "Cr": 2.15, "O": -1.11}, "mean_basin_volumes_Å3": {"Ho": 12.4, "Cr": 7.1, "O": 12.4}}, "structure": {"origin_choice": 2, "cell": {"a": 4.979, "c": 11.162}, "sites": [["Ho", "4a", 0, 0.25, 0.125], ["Cr", "4b", 0, 0.25, 0.625], ["O", "16f", 0.1444, -0.0079, 0.7028]], "relaxed_in": "r²SCAN+U (U = 1 eV on Cr)", "starting_structure": "a measured one from the Crystallography Open Database"}, "ground_state": {"method": "r²SCAN+U", "program": "our DFT code", "energy_above_hull_meV_per_atom": 10, "magnetic_order_without_4f_moments": "antiferromagnetic", "kind_of_order_is_decided_in_this_method": false}, "notes_on_the_results": {"notes": ["The remaining notes are on the crystal's structure and ground state.", "The crystal lies 10 meV per atom above another structure of this formula, a measured one (COD 1008139) in space group I4_1/amd.", "The magnetic order is undecided, since the lowest states are too close to rank with confidence.", "The gap depends on the order: in r²SCAN+U and on the same k-points, another state, with a net moment of 1.0 μB per formula unit, has a gap that is 0.29 eV narrower.", "In our tests on oxides of tetravalent or pentavalent Cr, so narrow a gap in r²SCAN with a U was typically a quarter of HSE06's. So it may be several times too narrow, though the only one that we could set against measurement was too wide."]}, "run_times": {"this_property": ["Our DFT code, r²SCAN+U single point with Bader charges (12 atoms, 288 k-points, spin-polarised): 61 s on 4 vCPUs (AMD EPYC)."]}}